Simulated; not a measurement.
{"formula": "InAsS3", "space_group": "Pnma", "property": "lattice thermal conductivity", "of": {"temperature_K": 300}, "method": {"name": "the phonons' Boltzmann equation with three-phonon, four-phonon and isotope scattering, and wave-like tunnelling between branches, on forces from r²SCAN+rVV10", "program": "The DFT code, phono3py 4.13 and FourPhonon 1.3, with our own scripts for the force constants", "known_error": "In our test of r²SCAN+rVV10 near 300 K on 14 crystals of layers or chains, and none of molecules, it was typically a factor of 1.4 from the measured value, and mostly too high."}, "notes": ["The crystal is taken as perfectly ordered, and any mixing of its elements on one kind of site, as in a solid solution, would usually lower the conductivity, and greatly if their masses differ widely.", "The conductivity is a mean over directions, for the perfect lattice as it is at 0 K, whether or not that survives to this temperature.", "The force constants were fitted to the forces in 70 randomly displaced supercells, with Born charges found by perturbation theory with r²SCAN.", "The strongest bonds set the cubic forces' share, which says little of a loosely held atom.", "The carriers' medians are weighted by the heat that each mode carries, and that of the free path needn't be the product of the other two. These medians follow whichever modes still carry the heat, so more scattering can raise them.", "Branches are counted from the lowest at each wavevector.", "The phonons' mesh has 375 wavevectors, and a listed mode's share of the heat is that of all its equivalent wavevectors together. The modes nearest Γ also stand for the longer waves that the mesh misses, so their shares, and those of the lowest frequencies, depend on the mesh.", "Tunnelling between branches is in the conductivity, and is left out of the shares of the heat and of the medians.", "An element's sites are numbered in the order in which the structure lists them.", "Wavevectors q are in the reciprocal axes of the conventional cell.", "The remaining notes are on the crystal's structure and ground state.", "The gap in r²SCAN+rVV10 is typically 20 to 30% too narrow, by our tests."], "caution": "Some of these results are doubtful; see the notes after them.", "values": {"conductivity_W_per_m_K": 1.6, "conductivity_by_axis_W_per_m_K": {"a": null, "b": 3.3, "c": null}, "isotopically_pure_conductivity_W_per_m_K": 1.6, "conductivity_in_100_nm_grains_W_per_m_K": 1.3, "frequency_below_which_heat_is_carried_in_100_nm_grains_cm-1": {"50%": 47, "90%": 137}, "percent_of_heat_by_the_lowest_three_branches_in_100_nm_grains": 34, "lattice_thermal_diffusivity_mm2_per_s": 0.98, "isochoric_heat_capacity_MJ_per_m3_K": 1.65, "heat_carriers": {"median_free_path_nm": 14, "median_speed_km_per_s": 1.9, "median_lifetime_ps": 7.3, "percent_of_heat_capacity_that_carries_half_the_heat": 1.4}, "frequency_below_which_heat_is_carried_cm-1": {"50%": 39, "90%": 117}, "percent_of_heat_by_frequency_cm-1": {"0 to 20": 23, "20 to 40": 30, "40 to 60": 12, "60 to 80": 7, "80 to 100": 13, "100 to 120": 6, "120 to 140": 2, "140 to 160": 1, "160 to 180": 2, "over 180": 5}, "percent_of_heat_by_branch": {"1": 17, "2": 16, "3": 9, "4": 12, "5": 8, "6": 3, "7 to 60": 35}, "modes_that_carry_the_most_heat": [{"branch": 2, "at": "q = (0, 0, 1/5)", "equivalent_wavevectors": 2, "frequency_cm-1": 10, "speed_km_per_s": 2.0, "lifetime_ps": 170, "percent_of_heat": 3.5}, {"branch": 1, "at": "q = (0, 1/15, 0)", "equivalent_wavevectors": 2, "frequency_cm-1": 13, "speed_km_per_s": 2.2, "lifetime_ps": 89, "percent_of_heat": 2.9}, {"branch": 5, "at": "q = (1/5, 1/15, 1/5)", "equivalent_wavevectors": 8, "frequency_cm-1": 41, "speed_km_per_s": 3.6, "lifetime_ps": 8.1, "percent_of_heat": 2.3}, {"branch": 4, "at": "q = (0, 1/15, 1/5)", "equivalent_wavevectors": 4, "frequency_cm-1": 31, "speed_km_per_s": 3.9, "lifetime_ps": 12, "percent_of_heat": 2.1}, {"branch": 4, "at": "q = (0, 1/15, 0)", "equivalent_wavevectors": 2, "frequency_cm-1": 28, "speed_km_per_s": 4.3, "lifetime_ps": 15, "percent_of_heat": 1.9}, {"branch": 5, "at": "q = (1/5, 1/15, 0)", "equivalent_wavevectors": 4, "frequency_cm-1": 40, "speed_km_per_s": 3.9, "lifetime_ps": 8.7, "percent_of_heat": 1.7}, {"branch": 4, "at": "q = (1/5, 0, 0)", "equivalent_wavevectors": 2, "frequency_cm-1": 23, "speed_km_per_s": 2.9, "lifetime_ps": 23, "percent_of_heat": 1.6}, {"branch": 2, "at": "q = (0, 1/15, 1/5)", "equivalent_wavevectors": 4, "frequency_cm-1": 16, "speed_km_per_s": 2.3, "lifetime_ps": 26, "percent_of_heat": 1.6}], "heat_capacity_weighted_anharmonic_linewidth_percent_of_frequency": 4.9, "cubic_forces_at_classical_thermal_displacements_percent_of_harmonic": 17, "four_phonon_percent_of_heat_carrying_phonons_scattering": 7, "tunnelling_percent_of_conductivity": 15}, "structure": {"cell": {"a": 9.501, "b": 3.68, "c": 13.216}, "sites": [["In", "4c", 0.1467, 0.25, 0.0414], ["As", "4c", 0.0479, 0.25, 0.634], ["S", "4c", 0.0011, 0.25, 0.8794], ["S", "4c", 0.1583, 0.25, 0.4807], ["S", "4c", 0.3162, 0.25, 0.2001]], "relaxed_in": "r²SCAN+rVV10", "starting_structure": "a guess, made by putting other elements into another crystal's structure, and relaxing or resizing it with learned potentials"}, "ground_state": {"method": "r²SCAN+rVV10", "program": "dft", "energy_above_hull_meV_per_atom": 43, "magnetic_order": "none"}, "notes_on_the_results": {"notes": ["The lowest value by direction isn't settled, since much of it is tunnelling between modes, which this method overestimates across weakly bound layers or chains. So only the highest counts as a value. The middle principal value, 0.92, may be too high, since 22% of it is tunnelling between modes, which this method overestimates across weakly bound chains or molecules.", "The conductivity would be 7% higher without four-phonon scattering, and 6% lower in the relaxation-time approximation.", "Our own correction for the longest sound waves, which phono3py's mesh samples poorly, gives 10% of the conductivity.", "The grains' walls are taken to scatter every phonon. The conductivity in grains includes 0.24 W/(m K) of tunnelling, which was calculated again with the walls' scattering added to the modes' widths.", "Tunnelling isn't calculated again for the mean values without four-phonon scattering and with one isotope of each element, but is held at 0.23 W/(m K).", "By the fitted force constants, the lowest optical mode at Γ is 23 cm⁻¹, moving the atoms mostly along a, with 35% of its kinetic energy on In, 33% on S (15% on S3) and 32% on As; and the lowest mode of the waves that double the cell, at q = (0, 0, 1/2), is 16 cm⁻¹, moving the atoms mostly along a, with 37% of its kinetic energy on In, 34% on S (13% on S3 and 10% on S2) and 29% on As. Under 40 cm⁻¹ the fit can be off by tens of cm⁻¹, and can hide a weak instability. A mode can be low because its atoms are heavy, so these shares needn't show which atom is held most loosely.", "At 300 K its phonons are strongly damped. Heat then also shifts their frequencies, which is left out, and can change the value by a third or more.", "The fitted force constants give no imaginary phonon.", "Its harmonic spectrum, by frozen waves, leaves it unsettled whether any mode is imaginary.", "The remaining notes are on the crystal's structure and ground state.", "An estimate puts this formula's other structure higher. It rests on a stored DFT result in the DFT code's r²SCAN, shifted by a fit to the scale of the DFT code's r²SCAN+rVV10. Only the shift depends on a structure that a learned potential relaxed."]}, "run_times": {"this_property": ["Drawing of randomly displaced supercells: 2 s on 4 vCPUs (AMD EPYC).", "r²SCAN+rVV10 single point, 74 runs: from 15 s (60 atoms, 2×2×2 k-mesh) to 82 s (100 atoms, 12 k-points) on 16 vCPUs (AMD EPYC), summing to 36 min.", "r²SCAN DFPT permittivity and Born charges with their ground state (20 atoms, 60 k-points, further k-points of its own for the field's response): 2.1 min on 16 vCPUs (AMD EPYC).", "phono3py and FourPhonon, phonon Boltzmann transport with three-phonon scattering and randomly sampled four-phonon processes, after a fit of force constants to given forces (20 atoms, 375 three-phonon q-points): 3.6 min on 16 vCPUs (Intel Xeon).", "Together these used 11 vCPU-hours."]}}